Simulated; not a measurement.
{"formula": "Zn8TeSe7", "space_group": "F-43m", "property": "point defect", "of": {"defect": "Se vacancy", "site": ["Se", "24g", 0.5005, 0.25, 0.25]}, "method": {"name": "r²SCAN supercell at one k-point, searched from several starting structures in PBEsol, corrected for its size, and set against HSE06's band edges, with the energies of the states that are stable or nearly so from a larger supercell of 128 atoms", "program": "VASP 6.6.1, with our DFT code for the band edges and the permittivity, and pydefect 0.10.1 for the correction", "known_error": "Seven anion vacancies' levels were 0.6 eV from measured ones on average; formation energies were 0.5 eV off for Schottky and Frenkel pairs, nearly all in halides, and a like calculation of neutral oxygen vacancies was 0.8 eV off; those tests had no larger supercell."}, "notes": ["An element's sites are numbered in the order in which the structure lists them.", "The remaining notes are on the crystal's structure and ground state.", "The gap in r²SCAN is typically 20 to 30% too narrow, by our tests.", "With spin–orbit coupling a gap in r²SCAN is usually too narrow, so it needn't be nearer the real one than the gap without."], "caution": "Some of these results are doubtful; see the notes after them.", "structure": {"cell": {"a": 11.449}, "sites": [["Zn", "16e", 0.1299, 0.1299, 0.1299], ["Zn", "16e", 0.6247, 0.6247, 0.6247], ["Te", "4a", 0, 0, 0], ["Se", "4b", 0.5, 0.5, 0.5], ["Se", "24g", 0.5005, 0.25, 0.25]], "relaxed_in": "r²SCAN", "starting_structure": "an ordered model of a disordered alloy, made by putting other elements into a structure from the Materials Project or the Crystallography Open Database and relaxing it with the learned potential PET-OMat"}, "values": {"host_band_gap_eV": 2.12, "stable_charges": [2, 0], "further_charges_may_be_stable": true, "transition_levels": [{"charges": "+2/0", "above_valence_band_eV": 1.09, "below_conduction_band_eV": 1.04}], "formation_energy_with_fermi_level_at_valence_band_top_eV": {"+2": -0.25, "+1": 1.29, "0": 1.92}, "formation_energy_with_fermi_level_in_mid_gap_eV": 1.88, "growth_for_these_energies": {"favours_the_defect": "most", "chemical_potentials_from_elements_at_0_K_eV": {"Se": -1.7}, "in_equilibrium_with": ["the phases into which the crystal would decompose, in its place", "elemental Zn", "solid ZnTe from the Materials Project"]}, "opposite_growth": {"chemical_potentials_from_elements_at_0_K_eV": {"Se": -0.56}, "in_equilibrium_with": ["the phases into which the crystal would decompose, in its place", "elemental Te", "solid ZnSe from the Materials Project"], "adds_to_formation_energy_eV": 1.14}, "capture_of_a_carrier": {"charge_before": 1, "captures": "electron", "zero_phonon_line_eV": 1.49, "relaxation_energy_eV": 1.11, "mean_phonon_energy_meV": 13, "huang_rhys_factor": 86.8, "classical_barrier_to_nonradiative_capture_eV": 0.03, "emission_peak_if_radiative_eV": null, "emission_width_at_300_K_eV": null}}, "ground_state": {"method": "r²SCAN", "program": "our DFT code", "energy_above_hull_meV_per_atom": 13, "magnetic_order": "none"}, "notes_on_the_results": {"notes": ["Charges from +2 to 0 were calculated, in a supercell of 64 atoms whose images lie 11.4 Å apart. There, at one mean-value k-point, away from Γ, VASP relaxed 14 defect structures with PBEsol, and then, with r²SCAN, the best at each charge that the defect held. A relaxation stops, often at its first step in the second functional, once it is predicted to gain under 4 meV more in the first or 8 meV in the second, and that gain is counted. One that runs out of steps may have up to 50 meV left. The size correction (after Kumagai and Oba) uses a static permittivity of 9.7. Each of two sites of Se had its own search through the charges. The numbers here are for the site Se2, on which the defect costs least in r²SCAN, to within 0.1 eV, in mid-gap.", "Aligned by the mean electrostatic potential, HSE06's valence-band top lies 0.31 eV below r²SCAN's, and its conduction-band bottom 0.22 eV above r²SCAN's, whose gap is 1.60 eV with the supercell's settings. These values leave out spin–orbit coupling, which narrows the ground state's gap by 0.16 eV. Unless it is said below, a deep level stays put while those edges move, so its depth changes by that edge's shift.", "With r²SCAN, VASP also relaxed the states that are stable or nearly so in a larger supercell, of 128 atoms whose images lie 16.2 Å apart, and corrected them likewise. That changed their energies by −0.02 eV at +2, −0.03 eV at +1 and −0.05 eV at 0. The results include those changes, while the structures, the relaxation that follows a capture and any other state's energy are the first cell's. Counting from the valence-band top, the first cell alone gave (+2/0) at 1.10 eV.", "The level (+2/0) takes more than one electron at once (negative U), and there the charge +1 lies 0.45 eV higher.", "At a charge of +2, its 4 nearest Zn (at first 2.45 to 2.48 Å away) move about 0.65 Å outwards. At a charge of 0, its 4 nearest Zn (at first 2.45 to 2.48 Å away) move by up to 0.6 Å outwards and 0.6 Å inwards.", "These energies put the crystal 13 meV per atom above its competing phases of other formulas, which is within the functional's error, so it is taken as level with them, which narrows the chemical potentials' range or fixes them.", "At a charge of +1 the defect can capture an electron from the conduction-band bottom, which frees 1.49 eV. The atoms then move, by 6.5 amu^½ Å in mass-weighted distance, and give 1.11 eV to phonons, so the emission peaks at 0.38 eV. Of that relaxation, 0.07 eV is the correction for the cell's size, mostly for the ions' polarisation beyond it. The motion and its forces are only those within the cell. By the forces that set off that motion, the phonons' mean energy is 13 meV, and so the Huang–Rhys factor is 87. That makes the band 0.28 eV wide at half its height in the cold, and 0.57 eV at 300 K. The two states' parabolas cross 0.03 eV up, which is the classical barrier to capture without light. Any error in HSE06's gap passes into these energies. This capture is at the level (+1/0), 0.64 eV above the valence-band top and 1.49 eV below the conduction-band bottom. That isn't among the levels above, since the state at a charge of +1 misses being stable by 0.45 eV where it comes nearest. In that state, with one unpaired electron and 46% of the atoms' spin on two Zn, its 4 nearest Zn (at first 2.45 to 2.48 Å away) move by up to 0.6 Å outwards and 0.1 Å inwards. Stiff modes rule the phonons' mean energy, so the Huang–Rhys factor is a lower bound. By these energies so much of what the capture frees goes to phonons that it would hardly give light, so its peak and width are only for information. In our tests in GaN, this method's emission peaks were 0.15 to 0.9 eV too low.", "No run was made at a negative charge, since the search stops where PBEsol shows no level of the defect's own for more electrons, so such a state isn't ruled out.", "The levels on the other site are only for information, and are from r²SCAN's energies in the first supercell, counted from HSE06's valence-band top. On Se1 it costs 0.20 eV more in mid-gap, and has (+2/0) at 1.19 eV.", "A separate search, for the crystal's doping limits, found this defect lower in the first supercell, with a formation energy at the valence-band top of 6.06 eV at a charge of −2, though perhaps on another site. So a stable charge or a level may be missing or wrong here.", "With the Fermi level less than 0.12 eV above the valence-band top its energy is below zero, so it would form until it had pushed the Fermi level back."]}, "run_times": {"this_property": ["Our DFT code, r²SCAN single point (16 atoms, 3×3×3 k-mesh): 9 s on 4 vCPUs (Intel Xeon 6975P-C).", "Our DFT code, HSE06 single point with band energies (16 atoms, 3×3×3 k-mesh, bands at 1 k-point): 46 s on 16 vCPUs (AMD EPYC).", "Our DFT code, r²SCAN single point with band energies (16 atoms, 4×4×4 k-mesh, bands at 4 k-points): 11 s on 4 vCPUs (AMD EPYC).", "Our DFT code, r²SCAN DFPT Γ-point phonons, permittivity and Born charges with their ground state (16 atoms, 4×4×4 k-mesh, 4×4×4 k-mesh for the density and further k-points of its own for the field's response): 81 s on 16 vCPUs (AMD EPYC).", "pydefect, finite-size charge corrections, 15 runs: 2 to 4 s each on 4 vCPUs, summing to 41 s.", "Its runs, timed or not, include those on the perfect crystal, and any on an element, but not those behind its hull of competing phases."]}}